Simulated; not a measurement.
{"formula": "Ba4NTe2", "space_group": "I4/mmm", "property": "optical response and colour of a metal", "method": {"name": "r²SCAN+rVV10", "program": "dft", "known_error": "In our tests on 21 metals, its reflectance near 633 nm missed the measured one by 4 percentage points in the median, but by 19 to 28 in copper, TiN and AuAl₂, and in an earlier test by 38 in VN."}, "notes": ["The spectrum is that of independent particles, without local fields or spin–orbit coupling. The free electrons' damping isn't calculated, but taken as 0.1 eV. The transitions between bands are smeared by 0.1 eV, and their lifetimes, which would smooth peaks and dips, are left out.", "A reflectance is a flat surface's at normal incidence, and the colour is that of its mirror reflection in daylight. They and ε are means over polarisations. The film is free-standing and has that mean ε, and the sunlight is AM1.5G. The sphere is far smaller than the wavelength, and a value for a range is a mean over photon energy. The dip is the lowest clear local minimum from 390 to 750 nm, and its place is only rough.", "The lowest plasmon is taken as the first energy at which ε₁ rises through zero with an ε₂ under 2, or under 5 if that zero is sharp. The strongest peak of energy loss can lie far higher."], "values": {"unscreened_plasma_energy_of_free_electrons_eV": 2.45, "least_unscreened_plasma_energy_over_polarisations_eV": 1.46, "polarisation_of_plasmon_and_onset": "across c", "lowest_plasmon_eV": 1.36, "interband_onset_eV": null, "width_of_clear_window_above_plasmon_eV": 0.04, "reflectance_percent": {"450 nm": 18, "550 nm": 15, "633 nm": 11, "650 nm": 10}, "permittivity_at_633_nm": {"ε1": 3.7, "ε2": 1.1}, "dip_in_reflectance": {"wavelength_nm": 700, "reflectance_percent": 8}, "interband_ε2": {"0.5 eV": 18, "0.75 eV": 5.1, "1 eV": 1.7, "1.25 eV": 1.1, "1.5 eV": 1.5, "2 eV": 0.99, "3 eV": 2.3, "5 eV": 5.9}, "colour_CIELAB": {"L*": 45, "a*": -4, "b*": -8, "C*": 9}, "sunlight_absorbed_by_an_opaque_piece_percent": 73, "daylight_through_a_10_nm_film_percent": 83, "width_of_hyperbolic_range_eV": 0.06, "absorption_of_a_small_sphere_in_water_um2_per_um3": {"400 to 700 nm": 6.2, "700 to 1350 nm": 19}, "mean_interband_ε2_from_800_to_2500_nm": 3.9}, "structure": {"cell": {"a": 5.403, "c": 17.432}, "sites": [["Ba", "4c", 0, 0.5, 0], ["Ba", "4e", 0, 0, 0.1585], ["N", "2a", 0, 0, 0], ["Te", "4e", 0, 0, 0.3608]], "relaxed_in": "r²SCAN+rVV10", "starting_structure": "a calculated one from the Alexandria database"}, "ground_state": {"method": "r²SCAN+rVV10", "program": "dft", "energy_above_hull_meV_per_atom": 89, "magnetic_order": "none"}, "notes_on_the_results": {"notes": ["The free electrons' plasma energy is 2.45 eV (2.8 across c and 1.5 along c). The plasmon is given for light polarised across c, where the crystal conducts best. With the transitions between bands, the lowest plasmon lies at 1.36 eV, where that polarisation's ε₁ rises through zero and ε₂, with the free electrons' part, is 1.2. By axis, the lowest plasmons are: 1.36 eV across c and 6.40 eV (a zero at 1.04 eV is too damped) along c.", "Up to 8 eV, the mean ε₂ of the transitions between bands has local peaks of 2.5 at 2.9 eV, 6.9 at 4.1 eV, 7.5 at 5.8 eV and 6.0 at 7.0 eV. For light polarised across c, the ε₂ of the transitions between bands is already over 1 at 0.3 eV, the lowest energy that is looked at, so no onset is given. But it falls under 1 higher up. Counting only energies below 5 eV, it stays there longest from 1.76 eV, and that stretch ends at 2.11 eV. It stays under 1 from the plasmon up to 1.40 eV, which is a clear window of 0.04 eV, less than the transitions are smeared by.", "At 633 nm, depending on the polarisation, it reflects 9% across c and 15% along c, a contrast of 6 points.", "Between 0.5 and 5 eV, a small sphere of it in water absorbs with its most prominent peak at 1.14 eV, where its cross-section for each volume is 55 μm² per μm³ and ε is −3.2 + 1.5i for the polarisation that absorbs most. The sphere's plasmon needs ε₁ near −3.5 and a small ε₂.", "From 1.20 eV to 1.26 eV the crystal is hyperbolic: ε₁ is negative for one polarisation and positive for another, and in both larger in size than ε₂. The loss matters least at 1.24 eV, where ε is −1.6 + 1.2i across c and 2.4 + 1.9i along c. Its lower end is set by the positive ε₁, and just beyond it ε is 1.9 + 1.9i along c. Its upper end is set by the negative ε₁, and just beyond it ε is −1.1 + 1.1i across c."]}, "run_times": {"this_property": ["r²SCAN+rVV10 single point with independent-particle optics (7 atoms, 243 k-points, 132 bands, k·p interpolation between the k-points): 69 s on 4 vCPUs (Intel Xeon)."]}}